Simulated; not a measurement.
{"formula": "FeNi8Pd3", "space_group": "Pm", "property": "plasma frequency and Fermi velocity", "method": {"name": "r²SCAN", "program": "The DFT code and BoltzTraP2 26.3.1", "known_error": "In our tests on 28 metals, its plasma frequencies missed the measured ones by 13% in the median and were mostly too high, most of all in the magnets Fe and FeSn, at 1.7 and 2.6 times the measured."}, "notes": ["BoltzTraP2 interpolated the bands from 1053 irreducible k-points. The sums over the Fermi surface are at 300 K, without spin–orbit coupling. The plasma frequency is Drude's, unscreened. All electrons are taken to have one mean free path λ, which isn't calculated. Correlations that make electrons heavier are left out.", "These are the figures of the magnetic order that is given, and can change much with that order.", "The remaining notes are on the crystal's structure and ground state.", "r²SCAN puts the magnetic metals Cr, Fe and Co too low in energy beside many of their compounds, so one that has been made can seem unstable, most of all where that element is among its competing phases.", "r²SCAN can give a metal moments that are too large, or that the real one lacks, and can choose the wrong order."], "structure": {"cell": {"a": 6.208, "b": 2.625, "c": 8.766, "beta": 90.29}, "sites": [["Fe", "1a", 0, 0, 0], ["Ni", "1a", 0.0136, 0, 0.2903], ["Ni", "1a", 0.438, 0, 0.3333], ["Ni", "1a", 0.4722, 0, 0.9428], ["Ni", "1a", 0.929, 0, 0.6198], ["Ni", "1b", 0.1964, 0.5, 0.4822], ["Ni", "1b", 0.2713, 0.5, 0.1289], ["Ni", "1b", 0.7504, 0.5, 0.4316], ["Ni", "1b", 0.7632, 0.5, 0.8319], ["Pd", "1a", 0.5142, 0, 0.6288], ["Pd", "1b", 0.1917, 0.5, 0.7876], ["Pd", "1b", 0.6999, 0.5, 0.1424]], "relaxed_in": "r²SCAN", "starting_structure": "a calculated one from the Alexandria database"}, "values": {"plasma_frequency_eV": 4.87, "rms_fermi_velocity_1e5_m_per_s": 3.5, "resistivity_times_mean_free_path_1e-16_ohm_m2": 10.7, "lowest_plasma_frequency_eV": 4.09, "highest_plasma_frequency_eV": 5.98, "resistivity_times_mean_free_path_along_best_axis_1e-16_ohm_m2": 5.86, "resistivity_times_mean_free_path_along_worst_axis_1e-16_ohm_m2": 19.1, "spin_polarisation_of_current_percent": 71}, "ground_state": {"method": "r²SCAN", "program": "dft", "energy_above_hull_meV_per_atom": 100, "magnetic_order": "ferromagnetic"}, "notes_on_the_results": {"notes": ["The plasma frequency is 5.98 eV along b, 4.31 along c and 4.09 along a, with a root mean square of 4.87.", "The resistivity times λ is 5.86 × 10⁻¹⁶ Ω m² along b, 17.3 at 7° from the normal to the ab plane and 19.1 at 7° from a, with a harmonic mean of 10.7.", "The mean plasma frequency is 4.51 eV for the majority spin and 1.84 eV for the minority spin, which add in squares. In these sums the two spins have 0.14 and 0.74 states per eV and atom, with root-mean-square velocities of 8.13 and 1.44 × 10⁵ m/s. With one relaxation time, the current's spin polarisation is 71%, in favour of the majority spin."]}, "run_times": {"this_property": ["r²SCAN single point with band energies, 11 runs (12 atoms, 600 k-points, spin-polarised): from 81 s (bands at 160 k-points) to 4.8 min (bands at 195 k-points) on 16 vCPUs, summing to 35 min.", "BoltzTraP2, band interpolation and Boltzmann transport, 3 runs (12 atoms): from 30 s (31 bands, 143 irreducible k-points) to 39 s (31 bands, 390 irreducible k-points) on 4 vCPUs (AMD EPYC), summing to 1.8 min.", "Together these used 9.4 vCPU-hours."]}}